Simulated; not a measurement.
{"formula": "Y3Ni2Sn4", "space_group": "C2/m", "property": "Bader charges", "method": {"name": "r²SCAN, with Bader's analysis of the density", "program": "our DFT code", "known_error": "In our tests on over 100 crystals, our DFT code's and VASP's mean charges of an element differed by 0.01 e in the median, and by about 0.3 e at most, in perchlorates, where our DFT code's match a calculation with all the electrons."}, "notes": ["Sites are numbered by element in the order of the structure's list, and are given only where an element's atoms differ by 0.05 e or more.", "A Bader charge is not an oxidation state: in a salt it's usually smaller, and in an alloy it also counts how the atoms share the space.", "Our own script averages the atoms' charges, and gives any maximum of the density on a bond between two like atoms of a non-metal or metalloid to those atoms.", "Electrons between the atoms, as in an electride, count as an atom's unless the density has a maximum there.", "The values leave out spin–orbit coupling."], "values": {"mean_charges_e": {"Y": 1.59, "Ni": -0.61, "Sn": -0.89}, "charges_of_unlike_sites_e": {"Y1": 1.55, "Y2": 1.62, "Sn1": -0.77, "Sn2": -1.01}, "mean_basin_volumes_Å3": {"Y": 17.0, "Ni": 16.2, "Sn": 30.0}}, "structure": {"cell": {"a": 11.314, "b": 4.382, "c": 8.496, "beta": 105.03}, "sites": [["Y", "2a", 0, 0, 0], ["Y", "4i", 0.3715, 0, 0.3133], ["Ni", "4i", 0.2948, 0, 0.6072], ["Sn", "4i", 0.0877, 0, 0.3877], ["Sn", "4i", 0.2962, 0, 0.9128]], "relaxed_in": "r²SCAN", "starting_structure": "a calculated one from the Alexandria database"}, "ground_state": {"method": "r²SCAN", "program": "our DFT code", "energy_above_hull_meV_per_atom": 9, "magnetic_order": "none"}, "run_times": {"this_property": ["Our DFT code, r²SCAN single point with Bader charges (9 atoms, 480 k-points): 18 s on 16 vCPUs (AMD EPYC)."]}}